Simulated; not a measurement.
{"material": "amorphous W₇₉Ta₂₁", "nominal_atomic_percent": {"Ta": 21.0, "W": 79.0}, "how_its_cells_were_made": "The learned potential PET-MAD-S 1.6 cooled 6 melts of about 99 atoms (starting temperature 3300 to 3700 K) at 27 to 260 K/ps, with its pressure corrected to DFT's, to 45% of their starting temperature, and then to 300 K in a few ps. VASP, in r²SCAN at one k-point, without spin, then relaxed each glass's atoms and volume at 0 K. So fast a quench leaves more disorder than a real glass has, and the composition may really crystallise or unmix.", "remarks": ["Some of these results are doubtful; see the notes after them."], "cells": 5, "density": {"method": "The volume that VASP's r²SCAN gave after the learned potential's quench.", "known_error": "Against 31 measured amorphous metals it was 3% high on average, and its root-mean-square error in a change was 9%.", "g_per_cm3": 18.0}, "resistivity": {"method": "Calculated by the Kubo–Greenwood formula, in r²SCAN without spin, by our plane-wave PAW DFT code, at 500 eV on a shifted 3×3×3 mesh. The formula's delta function is broadened to a half-width of 0.1 eV at 1/e of its height. The cells' conductivities are averaged over the axes and then over the cells. The structure is VASP's relaxed one, with no thermal motion, so the temperature enters only by the Fermi function. Spin–orbit coupling, localisation beyond the cell, and a real sample's impurities, voids and surfaces are left out.", "known_error": "It narrowly missed our bar on 93 measured amorphous metals with under 40% of Mn, Fe and Co. It was about 10% low on average, and the root-mean-square error of the logarithm was 26% (32% among films), against 53% for one constant. By a split made afterwards, the 71 that are based on transition metals give 21% against 28%, with 83% of clearly different pairs in the right order, where our bar is 85%. All ten that measure over 300 µΩ cm came out at 0.4 to 0.7 of that. Only one of the 93 held nitrogen, and none was a boride or phosphide of an early transition metal.", "numerical_tests": "In tests on other cells, a 4×4×4 mesh moved seven resistivities by −2 to +7%. In PBEsol, 200 atoms moved three glasses' by about 1%, and raised a better conductor's by 19%. Our own sum on VASP's matrix elements agreed within 3% in three cells, in r²SCAN and PBEsol.", "cautions": ["Some of these results are doubtful; see the notes after them."], "at_300_k_microohm_cm": 140.0, "its_standard_error_over_the_cells": 3.0, "by_cell_microohm_cm": {"1": 152.0, "2": 135.0, "3": 143.0, "4": 136.0, "5": 137.0}, "at_other_broadenings_microohm_cm": {"0.05 eV": 142.0, "0.2 eV": 135.0, "0.4 eV": 132.0}, "notes_on_the_results": {"cautions": ["In cells 3 and 4, Bragg reflections are stronger than in most of our glasses, and such partial order can lower the resistivity.", "In cells 1 and 5, the program found no broadening at which the conductivity is level at 300 K.", "Among the checked alloys that were calculated at 100 to 200 µΩ cm, one constant did as well as this method (22%), so a small difference from another such alloy may not be real."]}}, "thermal_conductivity": {"method": "The electrons' part is from the same Kubo–Greenwood sums, in r²SCAN without spin, by our plane-wave PAW DFT code. The vibrations' part is by the harmonic theory of Allen and Feldman, in r²SCAN without spin, by our plane-wave PAW DFT code. That relaxed the atoms of cells 1 and 2 again, and found the force constants by perturbation theory, at 500 eV and Γ with the levels smeared by 0.2 eV. They were interpolated to 4×4×4 wavevectors, and the theory's delta function was given a standard deviation of 0.43 to 0.45 meV. The structure is frozen at every temperature. Anharmonicity and the long free paths of sound waves are left out.", "known_error": "It failed our check on 17 totals from laboratories, with a root-mean-square error of the logarithm of 44%, against 42% for a guess from one resistivity for all. Without one paper's three Fe–Sn films, whose values are indirect, those are 27 and 39%. By a split made afterwards, the seven non-magnetic ones, all bulk glasses of Zr or Pd, give 9 and 15%, but are too few to judge by. The electrons' part has the resistivity's error. In five non-magnetic glasses the vibrations' part was 0.4 to 0.8 of what the measured total leaves after the Wiedemann–Franz law. Only room temperature was compared.", "total_at_300_k_w_per_m_k": 5.84, "electrons_part_at_300_k_w_per_m_k": 5.22, "their_lorenz_number_v2_per_k2": 2.44e-08, "vibrations_part_at_300_k_w_per_m_k": 0.62, "total_by_temperature_w_per_m_k": {"100 K": 2.25, "150 K": 3.18, "200 K": 4.07, "250 K": 4.96, "300 K": 5.84, "400 K": 7.61, "500 K": 9.4, "600 K": 11.2}}, "thermopower": {"method": "The same Kubo–Greenwood sums, in r²SCAN without spin, by our plane-wave PAW DFT code.", "known_error": "It isn't converged in the mesh or the broadening, and halving or doubling that flipped its sign in about a third of 270 alloys. In three papers' nine glasses, eight of them based on Ca or Ga, its sign was right, and its root-mean-square error was 4 µV/K, against 6 for guessing zero. It didn't follow their changes with composition.", "at_300_k_microvolt_per_k": 0.5, "its_standard_error_over_the_cells": 2.0, "at_other_broadenings_microvolt_per_k": {"0.05 eV": 0.4, "0.2 eV": 0.3}}, "density_of_states": {"method": "Our sums over the same levels, in r²SCAN without spin, by our plane-wave PAW DFT code, each broadened by exp(−x²/s²) with s = 0.15 eV, and counting both spins.", "known_error": "It wasn't checked against measurements. A measured Sommerfeld coefficient is larger than the bare one, by the electrons' coupling to vibrations and spins.", "at_the_fermi_level_per_ev_and_atom": 0.7, "bare_sommerfeld_coefficient_mj_per_k2_and_mole_of_atoms": 1.7, "by_depth_below_the_fermi_level_per_ev_and_atom": {"0.5 eV": 0.82, "1 eV": 0.94, "1.5 eV": 1.06, "2 eV": 1.21, "2.5 eV": 1.36, "3 eV": 1.28, "3.5 eV": 0.87, "4 eV": 0.57, "4.5 eV": 0.68, "5 eV": 0.9, "5.5 eV": 0.71, "6 eV": 0.25, "6.5 eV": 0.13, "7 eV": 0.16, "7.5 eV": 0.07, "8 eV": 0.08}}, "thermodynamics": {"method": "Our harmonic sums over the modes of cells 1 and 2, in r²SCAN without spin, by our plane-wave PAW DFT code, at constant volume and with no part for electrons or spins.", "known_error": "They weren't checked against measurements. They leave out anharmonicity, expansion, the glass transition and the configurational entropy.", "heat_capacity_j_per_g_k": {"100 K": 0.0996, "150 K": 0.117, "200 K": 0.125, "250 K": 0.129, "300 K": 0.131, "400 K": 0.133, "500 K": 0.134, "600 K": 0.135}, "vibrational_entropy_at_300_k_j_per_k_and_mole_of_atoms": 38.7, "zero_point_energy_mev_per_atom": 24.9}, "notes_on_the_results": {"remarks": ["4 of the 6 melts showed Bragg peaks at first, and ended amorphous only when cooled again, faster.", "1 of the 6 melts ended with crystallites or stacked layers, and is left out."]}, "run_times": ["r²SCAN ground state and Kubo–Greenwood sums in our DFT code, 5 runs (97 to 103 atoms): 277 to 423 s each on 16 vCPUs (AMD EPYC).", "r²SCAN relaxation, perturbation theory and Allen–Feldman sums in our DFT code, 2 runs (97 to 103 atoms): 827 to 968 s each on 16 vCPUs (AMD EPYC)."]}